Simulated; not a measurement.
{"formula": "CeCo3B2", "space_group": "P6/mmm", "property": "the elastic constants, and the bulk, shear and Young's moduli, in a hybrid", "method": {"name": "small strains in a hybrid, starting from the crystal as relaxed in r²SCANh", "program": "dft", "run_in": "r²SCANh", "in_general": "The crystal is strained slightly along each independent direction, in the hybrid that relaxed it and its own magnetic order. Each cell's atoms are relaxed on a coarse k-mesh, and r²SCAN's change of stress on a fine one corrects for that, except in a magnetic or correlated insulator, or where a strain nearly closes r²SCAN's gap. The moduli are Hill's means at 0 K. The DFT code relaxes the crystal and each strained cell's atoms, and gives the stresses. Our own scripts combine them and fit the constants."}, "caution": "Some of these results are doubtful; see the notes after them.", "structure": {"cell": {"a": 5.153, "c": 2.896}, "sites": [["Ce", "1a", 0, 0, 0], ["Co", "3g", 0.5, 0, 0.5], ["B", "2c", "1/3", "2/3", 0]], "relaxed_in": "r²SCANh", "starting_structure": "a measured one from the Crystallography Open Database"}, "values": {"bulk_modulus_in_GPa": 171, "shear_modulus_in_GPa": 126, "Young's_modulus_in_GPa": 304}, "notes_on_the_results": {"notes": ["The DFT code strained the relaxed crystal in r²SCANh. Its largest moment is 1.15 μB. Its stresses are corrected for a coarse k-mesh by runs of r²SCAN. r²SCAN has next to no gap there, so that correction is rough. With unscreened exchange a metal's shear constants may be further off. HSE06 is poor for d metals. In a magnetic alloy or element, r²SCANh has several states of the d orbitals, and one of lower symmetry may lie below this one. In our tests in HSE06 one did in four of eight such metals, by 0.04 to 0.21 eV per atom.", "Elastic constants in GPa (atoms relaxed under strains of about 2%, x along a and y in the plane of a and b, averaged over magnetic domains): C₁₁ = 326, C₁₂ = 66.6, C₁₃ = 113, C₃₃ = 307, C₄₄ = 144.", "A polycrystal, by Hill's mean: bulk modulus 171 GPa, shear modulus 126 GPa, Young's modulus 304 GPa, Poisson's ratio 0.20.", "With 324 k-points on the coarse mesh in place of 225, the bulk and shear moduli are 171 and 125 GPa, and single strains' stiffnesses move by up to 3%.", "Held at the hybrid's lattice and not its own, and with its atoms relaxed, r²SCAN gives a bulk modulus of 192 GPa and a shear modulus of 120 GPa."], "on_the_method": {"caveats": ["The DFT code strained the relaxed crystal in r²SCANh. Its largest moment is 1.15 μB. Its stresses are corrected for a coarse k-mesh by runs of r²SCAN.", "With 324 k-points on the coarse mesh in place of 225, the bulk and shear moduli are 171 and 125 GPa, and single strains' stiffnesses move by up to 3%.", "r²SCAN has next to no gap there, so that correction is rough. With unscreened exchange a metal's shear constants may be further off. HSE06 is poor for d metals. In a magnetic alloy or element, r²SCANh has several states of the d orbitals, and one of lower symmetry may lie below this one. In our tests in HSE06 one did in four of eight such metals, by 0.04 to 0.21 eV per atom."]}}, "run_times": {"this_calculation": ["r²SCAN relaxation in a fixed cell for the elastic constants, 14 runs (6 atoms, 3,887 k-points, spin-polarised): from 79 s (1 step) to 11 min (3 steps) on 16 vCPUs, summing to 49 min.", "r²SCANh relaxation in a fixed cell for the elastic constants, 7 runs (6 atoms, 225 k-points, spin-polarised, 4 steps): 2.6 to 4.7 min each on 16 vCPUs (AMD EPYC), summing to 27 min.", "r²SCAN single point for the elastic constants, 26 runs (6 atoms, spin-polarised): from 14 s (225 k-points) to 41 s (324 k-points) on 4 vCPUs (AMD EPYC), summing to 12 min.", "r²SCAN single point for the elastic constants, 14 runs (6 atoms, 3,887 k-points, spin-polarised): 32 s to 2.1 min each on 16 vCPUs, summing to 19 min.", "r²SCANh single point for the elastic constants, 6 runs (6 atoms, 324 k-points, spin-polarised): 2.4 to 11 min each on 16 vCPUs, summing to 33 min.", "Together these used 35 vCPU-hours."]}}